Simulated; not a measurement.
{"formula": "BaRu6O12", "space_group": "P4/n", "property": "electric field gradients and quadrupole couplings", "method": {"name": "r²SCAN", "program": "dft", "known_error": "In our tests on 74 crystals, none a known magnet or with a U, 83 quadrupole couplings lay typically 10% from the measured ones, but small ones can be far off, and in four salts with nearly degenerate d orbitals Fe's Mössbauer splittings were mostly 1.6 to 3 times too large."}, "notes": ["The gradients are for atoms at rest. Vzz is the tensor's principal value of largest size. A coupling is the size of eQVzz/h, for the isotope's tabulated quadrupole moment Q (Stone, IAEA, INDC(NDS)-0833, 2021). A site's number counts its element's sites in the structure's order.", "The gradients are those of the magnetic state, whose order, uneven filling of the orbitals or slight distortion can give a site a gradient or an asymmetry that the structure's symmetry forbids. Where it makes a site's atoms differ, the largest is given. An NQR line leaves out the hyperfine field of that order, which would split it.", "The remaining notes are on the crystal's structure and ground state.", "Without a U, r²SCAN can turn an insulating oxide or halide with moments into a metal.", "r²SCAN can give a metal moments that are too large, or that the real one lacks, and can choose the wrong order."], "caution": "Some of these results are doubtful; see the notes after them.", "values": {"sites": {"Ba1": {"Vzz_1e21_V_per_m2": 9.15, "asymmetry": 0.0, "isotope": "137Ba", "quadrupole_coupling_size_MHz": 52.2, "highest_NQR_line_MHz": 26.1}, "Ba2": {"Vzz_1e21_V_per_m2": 9.45, "asymmetry": 0.0, "isotope": "137Ba", "quadrupole_coupling_size_MHz": 53.9, "highest_NQR_line_MHz": 27.0}, "Ru1": {"Vzz_1e21_V_per_m2": 9.57, "asymmetry": 0.85, "isotope": "101Ru", "quadrupole_coupling_size_MHz": 106, "highest_NQR_line_MHz": 28.9}, "Ru2": {"Vzz_1e21_V_per_m2": -9.49, "asymmetry": 0.91, "isotope": "101Ru", "quadrupole_coupling_size_MHz": 106, "highest_NQR_line_MHz": 28.3}, "Ru3": {"Vzz_1e21_V_per_m2": 9.19, "asymmetry": 0.93, "isotope": "101Ru", "quadrupole_coupling_size_MHz": 102, "highest_NQR_line_MHz": 27.4}, "O1": {"Vzz_1e21_V_per_m2": -2.5, "asymmetry": 0.34, "Vzz_axis": "at 73° to its shortest bond (to Ru)", "isotope": "17O", "quadrupole_coupling_size_MHz": 1.55, "highest_NQR_line_MHz": 0.453}, "O2": {"Vzz_1e21_V_per_m2": -2.42, "asymmetry": 0.34, "Vzz_axis": "at right angles to c", "isotope": "17O", "quadrupole_coupling_size_MHz": 1.5, "highest_NQR_line_MHz": 0.44}, "O3": {"Vzz_1e21_V_per_m2": -1.81, "asymmetry": 0.36, "Vzz_axis": "at right angles to c", "isotope": "17O", "quadrupole_coupling_size_MHz": 1.12, "highest_NQR_line_MHz": 0.329}, "O4": {"Vzz_1e21_V_per_m2": -3.42, "asymmetry": 0.51, "Vzz_axis": "at right angles to c", "isotope": "17O", "quadrupole_coupling_size_MHz": 2.11, "highest_NQR_line_MHz": 0.606}, "O5": {"Vzz_1e21_V_per_m2": -3.25, "asymmetry": 0.42, "Vzz_axis": "at right angles to c", "isotope": "17O", "quadrupole_coupling_size_MHz": 2.01, "highest_NQR_line_MHz": 0.584}, "O6": {"Vzz_1e21_V_per_m2": -2.97, "asymmetry": 0.43, "Vzz_axis": "at right angles to c", "isotope": "17O", "quadrupole_coupling_size_MHz": 1.84, "highest_NQR_line_MHz": 0.534}}}, "structure": {"origin_choice": 2, "cell": {"a": 9.883, "c": 9.452}, "sites": [["Ba", "2c", 0.25, 0.25, 0.1254], ["Ba", "2c", 0.25, 0.25, 0.7055], ["Ru", "8g", 0.0816, 0.6008, 0.9171], ["Ru", "8g", 0.08, 0.6053, 0.5829], ["Ru", "8g", 0.0817, 0.6037, 0.2502], ["O", "8g", 0.0515, 0.4006, 0.2487], ["O", "8g", 0.0517, 0.4008, 0.5843], ["O", "8g", 0.0543, 0.3965, 0.9168], ["O", "8g", 0.0892, 0.7947, 0.9163], ["O", "8g", 0.0906, 0.7969, 0.2503], ["O", "8g", 0.0927, 0.7975, 0.5832]], "relaxed_in": "r²SCAN", "starting_structure": "a calculated one from the Materials Project"}, "ground_state": {"method": "r²SCAN", "program": "dft", "energy_above_hull_meV_per_atom": 13, "magnetic_order": "antiferromagnetic"}, "notes_on_the_results": {"notes": ["By Löwdin's projections, O4's p orbital along the axis of Vzz holds 1.67 electrons, and the two across it 1.59 each on average; O5's p orbital along the axis of Vzz holds 1.67 electrons, and the two across it 1.59 each on average; O6's p orbital along the axis of Vzz holds 1.66 electrons, and the two across it 1.58 each on average. These counts move charge from anions to cations, so they compare only between sites with like neighbours, and to about 0.03 electron. In our tests an imbalance of under 0.2 electron followed the gradient poorly.", "At Ba1, Ba2, Ru1, Ru2 and Ru3, a coarser mesh of k-points may change the gradient by up to a quarter, or by 0.04 × 10²¹ V/m² where it is small.", "Where the asymmetry is near 1, Vzz's sign and axis say little.", "The remaining notes are on the crystal's structure and ground state.", "The ground state leaves out spin–orbit coupling, which is strong on Ru, and can change or remove the moments, and with them the order and any gap."]}, "run_times": {"this_property": ["r²SCAN single point with electric field gradients, 2 runs (76 atoms, spin-polarised): 6.7 min (54 k-points) and 23 min (108 k-points) on 16 vCPUs (AMD EPYC).", "r²SCAN single point (76 atoms, 96 k-points, spin-polarised): 21 min on 16 vCPUs (AMD EPYC).", "Together these used 13 vCPU-hours."]}}